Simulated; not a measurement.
{"material": "amorphous Tb₀.₆Hf₀.₄O₁.₇ on GaN", "family": "amorphous insulators on GaN and silicon carbide", "design": {"channel": "GaN", "host": "Tb", "guest": "Hf", "share": 0.4, "nitrogen": 0}, "what": "one periodic stack of amorphous Tb₀.₆Hf₀.₄O₁.₇ and GaN(0001), with two interfaces", "formula": "Ga120Hf16Tb24H18N120O77", "method": "Quenched from the melt with the learned potential PET-MAD, and partly relaxed in r²SCAN (our DFT code) with the channel's inner planes held. The barriers use this stack's line-up, HSE06 edges for the channel, and dielectric-dependent PBE0 edges for the vibrating glass. The channel is two mirrored halves, whose backs are capped with hydrogen and face each other across a gap.", "check_against_measurements": {"summary": "Barriers for holes were compared with 18 photoemission values from three groups, mostly of simple oxides on GaN. A change of insulator within one group's values was 0.63 eV off, against 1.03 eV for predicting no change, but among the metal oxides alone it was hardly better than predicting no change. Barriers for electrons failed the same check (1.6 eV off, no better than no change), and oxynitrides, the interface's own dipole and the other properties are unchecked.", "properties": {"barrier for holes": {"bar": "missed, with an error in a change of 0.63 eV, where 0.5 was allowed and predicting no change gives 1.03", "least_change_taken_as_resolved": "0.65 eV"}}, "failed": {"barrier for electrons": "an error in a change of 1.63 eV, against a bar of 0.50 and 1.60 for predicting no change"}}, "known_limit": "Against 12 measured cases on GaN and SiC, ten of this method's conduction edges were within about 0.8 eV, as often high as low. MgO's was about 3 eV too low, and that of an oxide of Al and Ti 1.5 eV too high. So a change in the barrier for electrons between insulators was no better than predicting none. Where our DFT code holds a lanthanide's 4f shell in the core, it uses pslibrary's PAW files with an added f projector. That projector was set by agreement with VASP, so a repeat in VASP isn't wholly independent.", "caveats": ["The learned potential treated Tb as Y. DFT has Tb with its 4f shell in the core, so the edges leave out any 4f levels.", "By our own rule, a cell is partly crystallised if its cations' strongest Bragg peak is over half a perfect crystal's. Glassy ones have 0.15 to 0.4 of it, and some lie between.", "The hybrid's gaps of these glasses can miss those of real films by about 2 eV either way. Silica's is 9.9 eV against a measured 8.9 (Afanas'ev and Stesmans, 2000), and MgO's barriers on GaN are 2.3 eV for holes and 0.1 for electrons, against a measured 1.2 and 2.8 (Supardan and colleagues, 2019)."], "quench_ps": 13.8, "partly_crystallised": false, "strongest_bragg_peak_of_the_cations": 0.387, "barriers_ev": {"electrons": 2.062, "holes": 0.686}, "r2scan_gap_at_one_k_point_ev": 2.298, "largest_force_left_ev_angstrom": 0.02, "structure_from_learned_potential": {"lattice_angstrom": [[9.567, 5.524, 0.0], [-9.567, 5.524, 0.0], [0.0, 0.0, 45.457]], "sites_fractional": [["Ga", 0.9993, 0.4945, 0.6176], ["Ga", 0.1658, 0.8289, 0.6176], ["Ga", 0.9995, 0.9974, 0.6086], ["Ga", 0.1519, 0.3143, 0.6154], ["Ga", 0.3266, 0.6567, 0.6168], ["Ga", 0.3327, 0.1644, 0.6175], ["Ga", 0.4997, 0.4993, 0.6176], ["Ga", 0.6672, 0.8288, 0.6171], ["Ga", 0.498, 0.0023, 0.6183], ["Ga", 0.6621, 0.3324, 0.619], ["Ga", 0.8296, 0.6621, 0.6169], ["Ga", 0.83, 0.1717, 0.618], ["N", 0.1643, 0.6635, 0.6028], ["N", 0.3307, 0.9971, 0.6036], ["N", 0.1682, 0.1597, 0.6008], ["N", 0.3261, 0.4877, 0.6038], ["N", 0.4981, 0.8315, 0.6049], ["N", 0.4976, 0.3318, 0.6032], ["N", 0.665, 0.664, 0.6022], ["N", 0.8323, 0.0017, 0.6039], ["N", 0.6624, 0.1665, 0.6033], ["N", 0.8311, 0.4955, 0.604], ["N", 0.9981, 0.8289, 0.6027], ["N", 0.9945, 0.3292, 0.6016], ["Ga", 0.1663, 0.6659, 0.5601], ["Ga", 0.3333, 0.9998, 0.5605], ["Ga", 0.1692, 0.1678, 0.5583], ["Ga", 0.333, 0.4986, 0.5604], ["Ga", 0.4993, 0.8335, 0.5609], ["Ga", 0.5004, 0.3334, 0.5604], ["Ga", 0.6663, 0.6659, 0.5598], ["Ga", 0.8312, 0.0007, 0.5595], ["Ga", 0.6658, 0.1671, 0.5605], ["Ga", 0.8328, 0.4983, 0.5607], ["Ga", 0.0, 0.8307, 0.5591], ["Ga", 0.999, 0.3332, 0.5595], ["N", 0.0, 0.5, 0.546], ["N", 0.1667, 0.8333, 0.546], ["N", 0.0, 0.0, 0.546], ["N", 0.1667, 0.3333, 0.546], ["N", 0.3333, 0.6667, 0.546], ["N", 0.3333, 0.1667, 0.546], ["N", 0.5, 0.5, 0.546], ["N", 0.6667, 0.8333, 0.546], ["N", 0.5, 0.0, 0.546], ["N", 0.6667, 0.3333, 0.546], ["N", 0.8333, 0.6667, 0.546], ["N", 0.8333, 0.1667, 0.546], ["Ga", 0.0, 0.5, 0.503], ["Ga", 0.1667, 0.8333, 0.503], ["Ga", 0.0, 0.0, 0.503], ["Ga", 0.1667, 0.3333, 0.503], ["Ga", 0.3333, 0.6667, 0.503], ["Ga", 0.3333, 0.1667, 0.503], ["Ga", 0.5, 0.5, 0.503], ["Ga", 0.6667, 0.8333, 0.503], ["Ga", 0.5, 0.0, 0.503], ["Ga", 0.6667, 0.3333, 0.503], ["Ga", 0.8333, 0.6667, 0.503], ["Ga", 0.8333, 0.1667, 0.503], ["N", 0.1667, 0.6667, 0.4889], ["N", 0.3333, 1.0, 0.4889], ["N", 0.1667, 0.1667, 0.4889], ["N", 0.3333, 0.5, 0.4889], ["N", 0.5, 0.8333, 0.4889], ["N", 0.5, 0.3333, 0.4889], ["N", 0.6667, 0.6667, 0.4889], ["N", 0.8333, 1.0, 0.4889], ["N", 0.6667, 0.1667, 0.4889], ["N", 0.8333, 0.5, 0.4889], ["N", 0.0, 0.8333, 0.4889], ["N", 1.0, 0.3333, 0.4889], ["Ga", 0.1667, 0.6667, 0.4458], ["Ga", 0.3333, 1.0, 0.4458], ["Ga", 0.1667, 0.1667, 0.4458], ["Ga", 0.3333, 0.5, 0.4458], ["Ga", 0.5, 0.8333, 0.4458], ["Ga", 0.5, 0.3333, 0.4458], ["Ga", 0.6667, 0.6667, 0.4458], ["Ga", 0.8333, 1.0, 0.4458], ["Ga", 0.6667, 0.1667, 0.4458], ["Ga", 0.8333, 0.5, 0.4458], ["Ga", 0.0, 0.8333, 0.4458], ["Ga", 1.0, 0.3333, 0.4458], ["N", 0.0, 0.5, 0.4317], ["N", 0.1667, 0.8333, 0.4317], ["N", 0.0, 0.0, 0.4317], ["N", 0.1667, 0.3333, 0.4317], ["N", 0.3333, 0.6667, 0.4317], ["N", 0.3333, 0.1667, 0.4317], ["N", 0.5, 0.5, 0.4317], ["N", 0.6667, 0.8333, 0.4317], ["N", 0.5, 0.0, 0.4317], ["N", 0.6667, 0.3333, 0.4317], ["N", 0.8333, 0.6667, 0.4317], ["N", 0.8333, 0.1667, 0.4317], ["Ga", 0.0, 0.5, 0.3887], ["Ga", 0.1667, 0.8333, 0.3887], ["Ga", 0.0, 0.0, 0.3887], ["Ga", 0.1667, 0.3333, 0.3887], ["Ga", 0.3333, 0.6667, 0.3887], ["Ga", 0.3333, 0.1667, 0.3887], ["Ga", 0.5, 0.5, 0.3887], ["Ga", 0.6667, 0.8333, 0.3887], ["Ga", 0.5, 0.0, 0.3887], ["Ga", 0.6667, 0.3333, 0.3887], ["Ga", 0.8333, 0.6667, 0.3887], ["Ga", 0.8333, 0.1667, 0.3887], ["N", 0.1667, 0.6667, 0.3746], ["N", 0.3333, 1.0, 0.3746], ["N", 0.1667, 0.1667, 0.3746], ["N", 0.3333, 0.5, 0.3746], ["N", 0.5, 0.8333, 0.3746], ["N", 0.5, 0.3333, 0.3746], ["N", 0.6667, 0.6667, 0.3746], ["N", 0.8333, 1.0, 0.3746], ["N", 0.6667, 0.1667, 0.3746], ["N", 0.8333, 0.5, 0.3746], ["N", 0.0, 0.8333, 0.3746], ["N", 1.0, 0.3333, 0.3746], ["H", 0.3333, 1.0, 0.3522], ["H", 0.1667, 0.1667, 0.3522], ["H", 0.3333, 0.5, 0.3522], ["H", 0.5, 0.8333, 0.3522], ["H", 0.6667, 0.6667, 0.3522], ["H", 0.6667, 0.1667, 0.3522], ["H", 0.8333, 0.5, 0.3522], ["H", 0.0, 0.8333, 0.3522], ["H", 1.0, 0.3333, 0.3522], ["Ga", 0.0084, 0.5082, 0.0028], ["Ga", 0.1713, 0.8413, 0.0029], ["Ga", 0.9923, 0.0006, 0.9992], ["Ga", 0.1719, 0.336, 0.9981], ["Ga", 0.336, 0.663, 0.9989], ["Ga", 0.3399, 0.1697, 0.9987], ["Ga", 0.5108, 0.5044, 0.9969], ["Ga", 0.6662, 0.8443, 0.0005], ["Ga", 0.4962, 0.9974, 0.0019], ["Ga", 0.6698, 0.3327, 0.0008], ["Ga", 0.8396, 0.6674, 0.9995], ["Ga", 0.8403, 0.1777, 0.0018], ["N", 0.1761, 0.675, 0.0151], ["N", 0.3361, 0.0068, 0.0158], ["N", 0.1677, 0.1655, 0.0119], ["N", 0.341, 0.4982, 0.0132], ["N", 0.4978, 0.8321, 0.0148], ["N", 0.5043, 0.3372, 0.0133], ["N", 0.673, 0.675, 0.0117], ["N", 0.8331, 0.0066, 0.0149], ["N", 0.667, 0.1659, 0.0144], ["N", 0.8349, 0.5007, 0.0144], ["N", 0.9983, 0.8363, 0.0143], ["N", 0.0094, 0.3408, 0.015], ["Ga", 0.1691, 0.6681, 0.0576], ["Ga", 0.3339, 0.0015, 0.058], ["Ga", 0.167, 0.1666, 0.056], ["Ga", 0.3345, 0.4995, 0.0562], ["Ga", 0.4992, 0.8325, 0.0574], ["Ga", 0.5, 0.3341, 0.0566], ["Ga", 0.667, 0.6674, 0.0562], ["Ga", 0.8335, 0.0006, 0.0575], ["Ga", 0.6667, 0.1665, 0.0574], ["Ga", 0.8333, 0.5001, 0.0575], ["Ga", 0.9992, 0.8338, 0.0572], ["Ga", 0.0021, 0.3342, 0.0576], ["N", 0.0, 0.5, 0.0712], ["N", 0.1667, 0.8333, 0.0712], ["N", 0.0, 0.0, 0.0712], ["N", 0.1667, 0.3333, 0.0712], ["N", 0.3333, 0.6667, 0.0712], ["N", 0.3333, 0.1667, 0.0712], ["N", 0.5, 0.5, 0.0712], ["N", 0.6667, 0.8333, 0.0712], ["N", 0.5, 0.0, 0.0712], ["N", 0.6667, 0.3333, 0.0712], ["N", 0.8333, 0.6667, 0.0712], ["N", 0.8333, 0.1667, 0.0712], ["Ga", 0.0, 0.5, 0.1143], ["Ga", 0.1667, 0.8333, 0.1143], ["Ga", 0.0, 0.0, 0.1143], ["Ga", 0.1667, 0.3333, 0.1143], ["Ga", 0.3333, 0.6667, 0.1143], ["Ga", 0.3333, 0.1667, 0.1143], ["Ga", 0.5, 0.5, 0.1143], ["Ga", 0.6667, 0.8333, 0.1143], ["Ga", 0.5, 0.0, 0.1143], ["Ga", 0.6667, 0.3333, 0.1143], ["Ga", 0.8333, 0.6667, 0.1143], ["Ga", 0.8333, 0.1667, 0.1143], ["N", 0.1667, 0.6667, 0.1284], ["N", 0.3333, 1.0, 0.1284], ["N", 0.1667, 0.1667, 0.1284], ["N", 0.3333, 0.5, 0.1284], ["N", 0.5, 0.8333, 0.1284], ["N", 0.5, 0.3333, 0.1284], ["N", 0.6667, 0.6667, 0.1284], ["N", 0.8333, 1.0, 0.1284], ["N", 0.6667, 0.1667, 0.1284], ["N", 0.8333, 0.5, 0.1284], ["N", 0.0, 0.8333, 0.1284], ["N", 1.0, 0.3333, 0.1284], ["Ga", 0.1667, 0.6667, 0.1714], ["Ga", 0.3333, 1.0, 0.1714], ["Ga", 0.1667, 0.1667, 0.1714], ["Ga", 0.3333, 0.5, 0.1714], ["Ga", 0.5, 0.8333, 0.1714], ["Ga", 0.5, 0.3333, 0.1714], ["Ga", 0.6667, 0.6667, 0.1714], ["Ga", 0.8333, 1.0, 0.1714], ["Ga", 0.6667, 0.1667, 0.1714], ["Ga", 0.8333, 0.5, 0.1714], ["Ga", 0.0, 0.8333, 0.1714], ["Ga", 1.0, 0.3333, 0.1714], ["N", 0.0, 0.5, 0.1855], ["N", 0.1667, 0.8333, 0.1855], ["N", 0.0, 0.0, 0.1855], ["N", 0.1667, 0.3333, 0.1855], ["N", 0.3333, 0.6667, 0.1855], ["N", 0.3333, 0.1667, 0.1855], ["N", 0.5, 0.5, 0.1855], ["N", 0.6667, 0.8333, 0.1855], ["N", 0.5, 0.0, 0.1855], ["N", 0.6667, 0.3333, 0.1855], ["N", 0.8333, 0.6667, 0.1855], ["N", 0.8333, 0.1667, 0.1855], ["Ga", 0.0, 0.5, 0.2285], ["Ga", 0.1667, 0.8333, 0.2285], ["Ga", 0.0, 0.0, 0.2285], ["Ga", 0.1667, 0.3333, 0.2285], ["Ga", 0.3333, 0.6667, 0.2285], ["Ga", 0.3333, 0.1667, 0.2285], ["Ga", 0.5, 0.5, 0.2285], ["Ga", 0.6667, 0.8333, 0.2285], ["Ga", 0.5, 0.0, 0.2285], ["Ga", 0.6667, 0.3333, 0.2285], ["Ga", 0.8333, 0.6667, 0.2285], ["Ga", 0.8333, 0.1667, 0.2285], ["N", 0.1667, 0.6667, 0.2426], ["N", 0.3333, 1.0, 0.2426], ["N", 0.1667, 0.1667, 0.2426], ["N", 0.3333, 0.5, 0.2426], ["N", 0.5, 0.8333, 0.2426], ["N", 0.5, 0.3333, 0.2426], ["N", 0.6667, 0.6667, 0.2426], ["N", 0.8333, 1.0, 0.2426], ["N", 0.6667, 0.1667, 0.2426], ["N", 0.8333, 0.5, 0.2426], ["N", 0.0, 0.8333, 0.2426], ["N", 1.0, 0.3333, 0.2426], ["H", 0.3333, 1.0, 0.2651], ["H", 0.1667, 0.1667, 0.2651], ["H", 0.3333, 0.5, 0.2651], ["H", 0.5, 0.8333, 0.2651], ["H", 0.6667, 0.6667, 0.2651], ["H", 0.6667, 0.1667, 0.2651], ["H", 0.8333, 0.5, 0.2651], ["H", 0.0, 0.8333, 0.2651], ["H", 1.0, 0.3333, 0.2651], ["Hf", 0.7357, 0.4751, 0.9289], ["Tb", 0.0014, 0.6513, 0.8062], ["O", 0.6629, 0.8792, 0.9595], ["Tb", 0.4937, 0.8218, 0.6774], ["O", 0.0368, 0.0507, 0.7659], ["O", 0.1749, 0.4465, 0.8945], ["O", 0.2428, 0.4018, 0.761], ["O", 0.5139, 0.6759, 0.9121], ["Tb", 0.1784, 0.4336, 0.6787], ["Tb", 0.1169, 0.4234, 0.7982], ["O", 0.543, 0.7013, 0.7104], ["O", 0.7368, 0.8293, 0.7611], ["O", 0.5779, 0.8881, 0.8717], ["O", 0.3284, 0.1724, 0.6581], ["O", 0.5482, 0.5111, 0.7727], ["O", 0.0875, 0.2412, 0.6526], ["Hf", 0.8033, 0.0524, 0.9335], ["O", 0.5822, 0.4896, 0.7146], ["O", 0.3306, 0.1938, 0.7666], ["O", 0.6879, 0.0161, 0.7054], ["Hf", 0.5172, 0.1467, 0.9355], ["O", 0.428, 0.4318, 0.8825], ["O", 0.8502, 0.6533, 0.7745], ["Tb", 0.003, 0.6423, 0.6842], ["Tb", 0.0256, 0.3838, 0.9334], ["O", 0.1455, 0.0545, 0.7108], ["O", 0.9344, 0.2637, 0.7765], ["O", 0.9993, 0.0419, 0.8638], ["O", 0.5342, 0.2323, 0.8462], ["O", 0.4632, 0.981, 0.962], ["Tb", 0.7129, 0.7159, 0.8026], ["O", 0.7781, 0.3341, 0.7167], ["Tb", 0.5514, 0.6466, 0.8655], ["O", 0.8382, 0.6653, 0.6569], ["Tb", 0.7456, 0.1767, 0.8038], ["Hf", 0.4666, 0.3337, 0.6835], ["O", 0.5975, 0.319, 0.9036], ["O", 0.9116, 0.4974, 0.9118], ["O", 0.9552, 0.9965, 0.9585], ["O", 0.2897, 0.849, 0.7793], ["O", 0.0713, 0.5646, 0.7668], ["Hf", 0.4347, 0.5304, 0.7411], ["O", 0.4142, 0.6997, 0.7573], ["O", 0.8424, 0.6395, 0.714], ["O", 0.3305, 0.8324, 0.8545], ["O", 0.157, 0.8233, 0.6579], ["Tb", 0.1581, 0.6281, 0.8703], ["O", 0.6362, 0.0629, 0.9184], ["Hf", 0.5167, 0.029, 0.8622], ["O", 0.4901, 0.6921, 0.8203], ["Tb", 0.7141, 0.4688, 0.7481], ["O", 0.7497, 0.8014, 0.8495], ["O", 0.3301, 0.6357, 0.6569], ["O", 0.6668, 0.3152, 0.9596], ["O", 0.0902, 0.2923, 0.8347], ["Tb", 0.9301, 0.8048, 0.8688], ["O", 0.7996, 0.1695, 0.6582], ["O", 0.8021, 0.9116, 0.9047], ["Tb", 0.2795, 0.9835, 0.6902], ["Tb", 0.3658, 0.4658, 0.929], ["Tb", 0.4726, 0.3278, 0.8058], ["O", 0.0319, 0.5409, 0.9634], ["O", 0.4831, 0.1761, 0.7091], ["Tb", 0.9703, 0.3705, 0.7368], ["O", 0.3563, 0.6443, 0.9596], ["O", 0.3225, 0.3721, 0.7074], ["O", 0.6795, 0.8234, 0.6573], ["O", 0.3586, 0.1654, 0.9574], ["O", 0.4021, 0.8821, 0.7179], ["O", 0.7304, 0.1579, 0.856], ["O", 0.4932, 0.0101, 0.6598], ["O", 0.0345, 0.2433, 0.7132], ["O", 0.2784, 0.2084, 0.8409], ["Hf", 0.6613, 0.1809, 0.687], ["O", 0.8428, 0.8709, 0.7033], ["Hf", 0.117, 0.2515, 0.8754], ["O", 0.6077, 0.2745, 0.7793], ["O", 0.1766, 0.3412, 0.9574], ["Hf", 0.7879, 0.0032, 0.8622], ["Hf", 0.0608, 0.7038, 0.9363], ["O", 0.1896, 0.6197, 0.8219], ["Tb", 0.9507, 0.8464, 0.7408], ["O", 0.6164, 0.0279, 0.7652], ["Hf", 0.385, 0.7938, 0.8138], ["Tb", 0.4477, 0.0749, 0.7589], ["Tb", 0.146, 0.034, 0.936], ["Hf", 0.6113, 0.8794, 0.7417], ["O", 0.6334, 0.3165, 0.6601], ["O", 0.2224, 0.7197, 0.9143], ["O", 0.9824, 0.8429, 0.8192], ["Tb", 0.9074, 0.0726, 0.6835], ["O", 0.515, 0.0035, 0.8182], ["O", 0.7385, 0.6139, 0.8986], ["O", 0.1585, 0.8642, 0.9631], ["O", 0.0418, 0.8418, 0.9105], ["O", 0.1441, 0.56, 0.7115], ["Tb", 0.0425, 0.0654, 0.8144], ["Hf", 0.2358, 0.7212, 0.7427], ["Tb", 0.7565, 0.421, 0.8558], ["O", 0.6433, 0.517, 0.8322], ["O", 0.1278, 0.8026, 0.7223], ["Tb", 0.7189, 0.7387, 0.9353], ["O", 0.8497, 0.6515, 0.9574], ["O", 0.3985, 0.0645, 0.897], ["Tb", 0.4472, 0.8177, 0.9295], ["O", 0.5292, 0.5062, 0.6581], ["O", 0.2308, 0.2026, 0.9038], ["O", 0.5558, 0.5126, 0.9557], ["O", 0.9393, 0.1923, 0.9016], ["O", 0.0182, 0.4857, 0.6573], ["Hf", 0.4008, 0.2426, 0.8762], ["O", 0.8668, 0.2118, 0.9617], ["Hf", 0.1792, 0.1987, 0.7407], ["O", 0.8683, 0.4168, 0.8177], ["O", 0.9723, 0.6333, 0.8566], ["O", 0.8267, 0.0305, 0.8188], ["Hf", 0.7086, 0.6774, 0.6875]]}, "structure_after_r2scan": {"lattice_angstrom": [[9.567, 5.524, 0.0], [-9.567, 5.524, 0.0], [0.0, 0.0, 45.457]], "sites_fractional": [["Ga", 1.0, 0.4938, 0.6176], ["Ga", 0.1656, 0.8285, 0.6176], ["Ga", 0.0006, 0.9984, 0.6093], ["Ga", 0.1523, 0.314, 0.6154], ["Ga", 0.3268, 0.6567, 0.6169], ["Ga", 0.3334, 0.1645, 0.6176], ["Ga", 0.5001, 0.4986, 0.6177], ["Ga", 0.6683, 0.8286, 0.617], ["Ga", 0.4985, 0.0028, 0.6184], ["Ga", 0.6631, 0.3322, 0.6191], ["Ga", 0.83, 0.6615, 0.6169], ["Ga", 0.8303, 0.1714, 0.618], ["N", 0.1648, 0.6633, 0.6027], ["N", 0.331, 0.997, 0.6035], ["N", 0.1693, 0.16, 0.6008], ["N", 0.3265, 0.4878, 0.6038], ["N", 0.4987, 0.8315, 0.6049], ["N", 0.4986, 0.3316, 0.6032], ["N", 0.6653, 0.6634, 0.6022], ["N", 0.833, 0.0018, 0.6037], ["N", 0.6627, 0.1665, 0.6032], ["N", 0.8319, 0.4951, 0.6038], ["N", 0.9981, 0.8294, 0.6028], ["N", 0.9951, 0.3286, 0.6015], ["Ga", 0.1663, 0.6659, 0.5602], ["Ga", 0.3334, 0.9999, 0.5606], ["Ga", 0.1692, 0.1677, 0.5585], ["Ga", 0.3329, 0.4984, 0.5606], ["Ga", 0.4993, 0.8336, 0.5611], ["Ga", 0.5005, 0.3334, 0.5606], ["Ga", 0.6663, 0.6658, 0.5599], ["Ga", 0.8315, 0.0009, 0.5597], ["Ga", 0.6657, 0.1672, 0.5606], ["Ga", 0.8328, 0.4982, 0.5608], ["Ga", 1.0, 0.8309, 0.5594], ["Ga", 0.999, 0.3332, 0.5596], ["N", 0.0, 0.5, 0.546], ["N", 0.1667, 0.8333, 0.546], ["N", 0.0, 0.0, 0.546], ["N", 0.1667, 0.3333, 0.546], ["N", 0.3333, 0.6667, 0.546], ["N", 0.3333, 0.1667, 0.546], ["N", 0.5, 0.5, 0.546], ["N", 0.6667, 0.8333, 0.546], ["N", 0.5, 0.0, 0.546], ["N", 0.6667, 0.3333, 0.546], ["N", 0.8333, 0.6667, 0.546], ["N", 0.8333, 0.1667, 0.546], ["Ga", 0.0, 0.5, 0.503], ["Ga", 0.1667, 0.8333, 0.503], ["Ga", 0.0, 0.0, 0.503], ["Ga", 0.1667, 0.3333, 0.503], ["Ga", 0.3333, 0.6667, 0.503], ["Ga", 0.3333, 0.1667, 0.503], ["Ga", 0.5, 0.5, 0.503], ["Ga", 0.6667, 0.8333, 0.503], ["Ga", 0.5, 0.0, 0.503], ["Ga", 0.6667, 0.3333, 0.503], ["Ga", 0.8333, 0.6667, 0.503], ["Ga", 0.8333, 0.1667, 0.503], ["N", 0.1667, 0.6667, 0.4889], ["N", 0.3333, 1.0, 0.4889], ["N", 0.1667, 0.1667, 0.4889], ["N", 0.3333, 0.5, 0.4889], ["N", 0.5, 0.8333, 0.4889], ["N", 0.5, 0.3333, 0.4889], ["N", 0.6667, 0.6667, 0.4889], ["N", 0.8333, 1.0, 0.4889], ["N", 0.6667, 0.1667, 0.4889], ["N", 0.8333, 0.5, 0.4889], ["N", 0.0, 0.8333, 0.4889], ["N", 1.0, 0.3333, 0.4889], ["Ga", 0.1667, 0.6667, 0.4458], ["Ga", 0.3333, 1.0, 0.4458], ["Ga", 0.1667, 0.1667, 0.4458], ["Ga", 0.3333, 0.5, 0.4458], ["Ga", 0.5, 0.8333, 0.4458], ["Ga", 0.5, 0.3333, 0.4458], ["Ga", 0.6667, 0.6667, 0.4458], ["Ga", 0.8333, 1.0, 0.4458], ["Ga", 0.6667, 0.1667, 0.4458], ["Ga", 0.8333, 0.5, 0.4458], ["Ga", 0.0, 0.8333, 0.4458], ["Ga", 1.0, 0.3333, 0.4458], ["N", 0.0, 0.5, 0.4317], ["N", 0.1667, 0.8333, 0.4317], ["N", 0.0, 0.0, 0.4317], ["N", 0.1667, 0.3333, 0.4317], ["N", 0.3333, 0.6667, 0.4317], ["N", 0.3333, 0.1667, 0.4317], ["N", 0.5, 0.5, 0.4317], ["N", 0.6667, 0.8333, 0.4317], ["N", 0.5, 0.0, 0.4317], ["N", 0.6667, 0.3333, 0.4317], ["N", 0.8333, 0.6667, 0.4317], ["N", 0.8333, 0.1667, 0.4317], ["Ga", 0.0, 0.5, 0.3887], ["Ga", 0.1667, 0.8333, 0.3887], ["Ga", 0.0, 0.0, 0.3887], ["Ga", 0.1667, 0.3333, 0.3887], ["Ga", 0.3333, 0.6667, 0.3887], ["Ga", 0.3333, 0.1667, 0.3887], ["Ga", 0.5, 0.5, 0.3887], ["Ga", 0.6667, 0.8333, 0.3887], ["Ga", 0.5, 0.0, 0.3887], ["Ga", 0.6667, 0.3333, 0.3887], ["Ga", 0.8333, 0.6667, 0.3887], ["Ga", 0.8333, 0.1667, 0.3887], ["N", 0.1667, 0.6667, 0.3746], ["N", 0.3333, 1.0, 0.3746], ["N", 0.1667, 0.1667, 0.3746], ["N", 0.3333, 0.5, 0.3746], ["N", 0.5, 0.8333, 0.3746], ["N", 0.5, 0.3333, 0.3746], ["N", 0.6667, 0.6667, 0.3746], ["N", 0.8333, 1.0, 0.3746], ["N", 0.6667, 0.1667, 0.3746], ["N", 0.8333, 0.5, 0.3746], ["N", 0.0, 0.8333, 0.3746], ["N", 1.0, 0.3333, 0.3746], ["H", 0.3333, 1.0, 0.3522], ["H", 0.1667, 0.1667, 0.3522], ["H", 0.3333, 0.5, 0.3522], ["H", 0.5, 0.8333, 0.3522], ["H", 0.6667, 0.6667, 0.3522], ["H", 0.6667, 0.1667, 0.3522], ["H", 0.8333, 0.5, 0.3522], ["H", 0.0, 0.8333, 0.3522], ["H", 1.0, 0.3333, 0.3522], ["Ga", 0.0074, 0.5097, 0.0031], ["Ga", 0.1706, 0.8419, 0.0027], ["Ga", 0.9896, 0.9995, 0.9995], ["Ga", 0.1708, 0.3359, 0.9983], ["Ga", 0.3347, 0.6631, 0.9988], ["Ga", 0.3383, 0.1699, 0.9992], ["Ga", 0.5105, 0.5048, 0.9971], ["Ga", 0.665, 0.8458, 0.0003], ["Ga", 0.4953, 0.9978, 0.0017], ["Ga", 0.6683, 0.3321, 0.0009], ["Ga", 0.8381, 0.668, 0.9998], ["Ga", 0.8395, 0.1781, 0.002], ["N", 0.176, 0.6763, 0.0153], ["N", 0.3354, 0.0072, 0.0159], ["N", 0.1658, 0.1649, 0.0121], ["N", 0.3406, 0.4986, 0.0132], ["N", 0.4965, 0.8324, 0.0148], ["N", 0.5037, 0.3376, 0.0135], ["N", 0.6721, 0.6763, 0.0119], ["N", 0.8316, 0.0071, 0.0152], ["N", 0.6662, 0.166, 0.0146], ["N", 0.8332, 0.5007, 0.0146], ["N", 0.9975, 0.8362, 0.0145], ["N", 0.0088, 0.342, 0.0151], ["Ga", 0.1693, 0.6685, 0.0576], ["Ga", 0.3337, 0.0014, 0.0579], ["Ga", 0.1667, 0.1665, 0.056], ["Ga", 0.3345, 0.4996, 0.0562], ["Ga", 0.499, 0.8326, 0.0572], ["Ga", 0.4999, 0.3341, 0.0566], ["Ga", 0.6669, 0.6678, 0.0561], ["Ga", 0.8331, 0.0006, 0.0575], ["Ga", 0.6664, 0.1663, 0.0574], ["Ga", 0.8329, 0.5001, 0.0574], ["Ga", 0.9991, 0.8338, 0.0572], ["Ga", 0.0021, 0.3345, 0.0575], ["N", 0.0, 0.5, 0.0712], ["N", 0.1667, 0.8333, 0.0712], ["N", 0.0, 0.0, 0.0712], ["N", 0.1667, 0.3333, 0.0712], ["N", 0.3333, 0.6667, 0.0712], ["N", 0.3333, 0.1667, 0.0712], ["N", 0.5, 0.5, 0.0712], ["N", 0.6667, 0.8333, 0.0712], ["N", 0.5, 0.0, 0.0712], ["N", 0.6667, 0.3333, 0.0712], ["N", 0.8333, 0.6667, 0.0712], ["N", 0.8333, 0.1667, 0.0712], ["Ga", 0.0, 0.5, 0.1143], ["Ga", 0.1667, 0.8333, 0.1143], ["Ga", 0.0, 0.0, 0.1143], ["Ga", 0.1667, 0.3333, 0.1143], ["Ga", 0.3333, 0.6667, 0.1143], ["Ga", 0.3333, 0.1667, 0.1143], ["Ga", 0.5, 0.5, 0.1143], ["Ga", 0.6667, 0.8333, 0.1143], ["Ga", 0.5, 0.0, 0.1143], ["Ga", 0.6667, 0.3333, 0.1143], ["Ga", 0.8333, 0.6667, 0.1143], ["Ga", 0.8333, 0.1667, 0.1143], ["N", 0.1667, 0.6667, 0.1284], ["N", 0.3333, 1.0, 0.1284], ["N", 0.1667, 0.1667, 0.1284], ["N", 0.3333, 0.5, 0.1284], ["N", 0.5, 0.8333, 0.1284], ["N", 0.5, 0.3333, 0.1284], ["N", 0.6667, 0.6667, 0.1284], ["N", 0.8333, 1.0, 0.1284], ["N", 0.6667, 0.1667, 0.1284], ["N", 0.8333, 0.5, 0.1284], ["N", 0.0, 0.8333, 0.1284], ["N", 1.0, 0.3333, 0.1284], ["Ga", 0.1667, 0.6667, 0.1714], ["Ga", 0.3333, 1.0, 0.1714], ["Ga", 0.1667, 0.1667, 0.1714], ["Ga", 0.3333, 0.5, 0.1714], ["Ga", 0.5, 0.8333, 0.1714], ["Ga", 0.5, 0.3333, 0.1714], ["Ga", 0.6667, 0.6667, 0.1714], ["Ga", 0.8333, 1.0, 0.1714], ["Ga", 0.6667, 0.1667, 0.1714], ["Ga", 0.8333, 0.5, 0.1714], ["Ga", 0.0, 0.8333, 0.1714], ["Ga", 1.0, 0.3333, 0.1714], ["N", 0.0, 0.5, 0.1855], ["N", 0.1667, 0.8333, 0.1855], ["N", 0.0, 0.0, 0.1855], ["N", 0.1667, 0.3333, 0.1855], ["N", 0.3333, 0.6667, 0.1855], ["N", 0.3333, 0.1667, 0.1855], ["N", 0.5, 0.5, 0.1855], ["N", 0.6667, 0.8333, 0.1855], ["N", 0.5, 0.0, 0.1855], ["N", 0.6667, 0.3333, 0.1855], ["N", 0.8333, 0.6667, 0.1855], ["N", 0.8333, 0.1667, 0.1855], ["Ga", 0.0, 0.5, 0.2285], ["Ga", 0.1667, 0.8333, 0.2285], ["Ga", 0.0, 0.0, 0.2285], ["Ga", 0.1667, 0.3333, 0.2285], ["Ga", 0.3333, 0.6667, 0.2285], ["Ga", 0.3333, 0.1667, 0.2285], ["Ga", 0.5, 0.5, 0.2285], ["Ga", 0.6667, 0.8333, 0.2285], ["Ga", 0.5, 0.0, 0.2285], ["Ga", 0.6667, 0.3333, 0.2285], ["Ga", 0.8333, 0.6667, 0.2285], ["Ga", 0.8333, 0.1667, 0.2285], ["N", 0.1667, 0.6667, 0.2426], ["N", 0.3333, 1.0, 0.2426], ["N", 0.1667, 0.1667, 0.2426], ["N", 0.3333, 0.5, 0.2426], ["N", 0.5, 0.8333, 0.2426], ["N", 0.5, 0.3333, 0.2426], ["N", 0.6667, 0.6667, 0.2426], ["N", 0.8333, 1.0, 0.2426], ["N", 0.6667, 0.1667, 0.2426], ["N", 0.8333, 0.5, 0.2426], ["N", 0.0, 0.8333, 0.2426], ["N", 1.0, 0.3333, 0.2426], ["H", 0.3333, 1.0, 0.2651], ["H", 0.1667, 0.1667, 0.2651], ["H", 0.3333, 0.5, 0.2651], ["H", 0.5, 0.8333, 0.2651], ["H", 0.6667, 0.6667, 0.2651], ["H", 0.6667, 0.1667, 0.2651], ["H", 0.8333, 0.5, 0.2651], ["H", 0.0, 0.8333, 0.2651], ["H", 1.0, 0.3333, 0.2651], ["Hf", 0.7273, 0.4765, 0.9299], ["Tb", 0.9942, 0.6503, 0.8068], ["O", 0.6585, 0.8828, 0.9597], ["Tb", 0.497, 0.8226, 0.6772], ["O", 0.0357, 0.0556, 0.7651], ["O", 0.1738, 0.4519, 0.8953], ["O", 0.2483, 0.4033, 0.7605], ["O", 0.5129, 0.6792, 0.9122], ["Tb", 0.1803, 0.4328, 0.6791], ["Tb", 0.1383, 0.4372, 0.7984], ["O", 0.5484, 0.7037, 0.7098], ["O", 0.7376, 0.8336, 0.7598], ["O", 0.5673, 0.8897, 0.8713], ["O", 0.3307, 0.1721, 0.658], ["O", 0.551, 0.5152, 0.7723], ["O", 0.0876, 0.2385, 0.6523], ["Hf", 0.7954, 0.0577, 0.9333], ["O", 0.5838, 0.4894, 0.7143], ["O", 0.3319, 0.1966, 0.767], ["O", 0.691, 0.0194, 0.7056], ["Hf", 0.5096, 0.1487, 0.9354], ["O", 0.4236, 0.4341, 0.8824], ["O", 0.8513, 0.6594, 0.7739], ["Tb", 0.003, 0.6387, 0.6846], ["Tb", 0.0252, 0.3906, 0.9343], ["O", 0.1539, 0.0548, 0.7117], ["O", 0.9451, 0.2739, 0.7798], ["O", 0.9913, 0.048, 0.8637], ["O", 0.5307, 0.241, 0.8471], ["O", 0.4608, 0.9839, 0.9621], ["Tb", 0.718, 0.7269, 0.8026], ["O", 0.7826, 0.3364, 0.7167], ["Tb", 0.5403, 0.6487, 0.8645], ["O", 0.8373, 0.6609, 0.6567], ["Tb", 0.7455, 0.1889, 0.805], ["Hf", 0.4683, 0.3336, 0.6837], ["O", 0.5864, 0.3227, 0.9048], ["O", 0.905, 0.4998, 0.913], ["O", 0.9467, 0.9929, 0.9592], ["O", 0.2912, 0.8525, 0.7787], ["O", 0.075, 0.5667, 0.7675], ["Hf", 0.439, 0.5326, 0.7404], ["O", 0.4134, 0.6985, 0.7559], ["O", 0.843, 0.6396, 0.7139], ["O", 0.3233, 0.8413, 0.8552], ["O", 0.1558, 0.8207, 0.6576], ["Tb", 0.152, 0.631, 0.8708], ["O", 0.6293, 0.0665, 0.9179], ["Hf", 0.5113, 0.0365, 0.8627], ["O", 0.4788, 0.6965, 0.8197], ["Tb", 0.7156, 0.4712, 0.7486], ["O", 0.7416, 0.8051, 0.8501], ["O", 0.3302, 0.6367, 0.6568], ["O", 0.6625, 0.3145, 0.9599], ["O", 0.0817, 0.3021, 0.8359], ["Tb", 0.9252, 0.8126, 0.869], ["O", 0.7992, 0.1693, 0.6578], ["O", 0.7969, 0.9185, 0.9045], ["Tb", 0.2838, 0.9812, 0.69], ["Tb", 0.3639, 0.4668, 0.929], ["Tb", 0.4724, 0.3318, 0.8061], ["O", 0.0321, 0.5491, 0.9642], ["O", 0.4878, 0.1778, 0.709], ["Tb", 0.9726, 0.3695, 0.7382], ["O", 0.3523, 0.6434, 0.9595], ["O", 0.3249, 0.3713, 0.7071], ["O", 0.6841, 0.8259, 0.657], ["O", 0.355, 0.1687, 0.958], ["O", 0.4049, 0.8829, 0.7178], ["O", 0.7251, 0.1602, 0.8565], ["O", 0.4938, 0.0113, 0.6596], ["O", 0.0378, 0.2443, 0.7135], ["O", 0.2723, 0.2151, 0.8402], ["Hf", 0.6648, 0.184, 0.6873], ["O", 0.8512, 0.8719, 0.7019], ["Hf", 0.1079, 0.2559, 0.876], ["O", 0.6074, 0.2762, 0.7794], ["O", 0.1734, 0.3388, 0.9579], ["Hf", 0.7779, 0.004, 0.8619], ["Hf", 0.0535, 0.7073, 0.9364], ["O", 0.1858, 0.6281, 0.8224], ["Tb", 0.9553, 0.8492, 0.7406], ["O", 0.6185, 0.0308, 0.7661], ["Hf", 0.3799, 0.8045, 0.8148], ["Tb", 0.4477, 0.0773, 0.7589], ["Tb", 0.14, 0.0399, 0.9367], ["Hf", 0.6094, 0.8826, 0.7419], ["O", 0.6367, 0.3184, 0.66], ["O", 0.2158, 0.7224, 0.9149], ["O", 0.9682, 0.8464, 0.8185], ["Tb", 0.9081, 0.0742, 0.6835], ["O", 0.5082, 0.0141, 0.8186], ["O", 0.7362, 0.6149, 0.8982], ["O", 0.1556, 0.867, 0.9633], ["O", 0.0316, 0.8461, 0.9117], ["O", 0.144, 0.558, 0.712], ["Tb", 0.0347, 0.0741, 0.8137], ["Hf", 0.2366, 0.7209, 0.7427], ["Tb", 0.7476, 0.4373, 0.858], ["O", 0.6363, 0.5275, 0.8326], ["O", 0.1294, 0.8003, 0.7216], ["Tb", 0.7198, 0.7451, 0.9349], ["O", 0.8461, 0.6534, 0.9581], ["O", 0.3908, 0.0687, 0.8972], ["Tb", 0.4415, 0.8188, 0.9289], ["O", 0.5269, 0.5046, 0.658], ["O", 0.2239, 0.208, 0.904], ["O", 0.5559, 0.514, 0.956], ["O", 0.9352, 0.1989, 0.9028], ["O", 0.0193, 0.4821, 0.657], ["Hf", 0.3905, 0.2445, 0.8761], ["O", 0.8639, 0.2141, 0.9622], ["Hf", 0.1833, 0.1998, 0.7407], ["O", 0.8491, 0.4262, 0.8181], ["O", 0.9689, 0.6414, 0.8572], ["O", 0.8167, 0.0295, 0.8185], ["Hf", 0.7121, 0.6784, 0.6875]]}, "definitions": "The barrier for holes is the channel's valence edge less the insulator's, and that for electrons is the insulator's conduction edge less the channel's. By our own rule, the glass's valence edge passes over one filled level for every 20 anions, which in oxides usually puts it 0.2 to 0.7 eV under the highest, and with nitrogen can put it further. Its conduction edge passes over up to as many empty levels that are spread over fewer than ten atoms.", "run_times": ["r²SCAN and HSE06 on the channel's crystal in our DFT code (4 atoms): 11 s on 16 vCPUs (Intel Xeon).", "melt, quench and vibrations of the glass with PET-MAD, 6 runs (100 atoms): 2,439 to 3,209 s each on 4 vCPUs (AMD EPYC).", "r²SCAN relaxation of the glass in our DFT code, 6 runs (100 atoms): 208 to 530 s each on 16 vCPUs (AMD EPYC, Intel Xeon).", "levels of the glass in our DFT code, once with HSE06 and twice with dielectric-dependent PBE0, 6 runs (100 atoms): 342 to 630 s each on 16 vCPUs (AMD EPYC).", "melt and quench of the insulator on the channel with PET-MAD, 10 runs (285 atoms): 802 to 1,976 s each on 16 vCPUs (AMD EPYC, Intel Xeon).", "r²SCAN relaxation of the stack in our DFT code, 10 runs (375 atoms): 409 to 925 s each on 16 vCPUs (AMD EPYC, Intel Xeon)."]}